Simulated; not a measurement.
{"title": "A matched pair for the selective deposition of Ru: Ru(EtCp)₂, with thiophene as the inhibitor, on TiN(100) and on Si₃N₄", "precursor": "Ru(EtCp)₂ [bis(ethylcyclopentadienyl)ruthenium]", "inhibitor": "thiophene", "co-reactant": "H₂ [hydrogen]", "series": ["Selective deposition: Ru(EtCp)₂ [bis(ethylcyclopentadienyl)ruthenium], after each inhibitor, on two surfaces. The first is bare TiN(100), and the second is amorphous Si₃N₄ with 4.3 NH₂ and 4.3 NH per nm²"], "method": "Plane-wave PAW DFT, on periodic slabs. Learned potentials quenched any glass and proposed the poses and paths, and r²SCAN+rVV10 refined the lowest, so it gives the structures, bond lengths and charges. The other functionals' energies are single points on those structures, with hybrids only where the slab has a gap. A lower pose or path may exist, and only a few sorts of first reaction were searched. On a layer those were up to three sorts at what is left of the surface, and one attack on the inhibitor.", "known_errors": "Such calculations failed our test of whether they predict a measured selectivity. A kinetic rule, which we fixed beforehand, turned their energies into a call of growth on one surface, on the other, or with no selectivity. It was right for 22 of 50 published cases (44%), where always saying “no selectivity” is right for 25. Of the 25 selective cases it got 6 and had 3 backwards, and it called 9 of the other 25 selective. Where all the functionals agreed it was right for 19 of 38. On 24 further cases it got 11, as does that same guess. This tests the slabs, the energies and that rule together, and says nothing of any one energy's accuracy. The simpler comparisons of rates that are given here weren't tested themselves, and neither they nor the methods' agreement should be read as a forecast of whether or where a film grows. Each surface is one small, ideal patch, which is taken to stay as it is. A rate is that of the most reactive site that was found, however scarce, so a face with few such sites can seem as reactive as one with many. Steps, grain boundaries, dirt, later reactions, the precursor's decomposition in the gas and the growth of nuclei are left out, so a ratio of first steps' rates isn't a film's selectivity. This method's transition states missed our check against measurements: r²SCAN+rVV10 put 18 of 19, mostly of small molecules on silicon and metals, lower against the gas than experiments do, and was off by 0.38 eV on average (76% of their mean size, or 3.7 decades in a rate at 250 °C), and rev-vdW-DF2 by 0.30 eV (59%). A second check judged r²SCAN+rVV10's mean errors by pass marks that we fixed beforehand. Its measurements are mostly of small molecules, and its desorptions mostly of weakly bound ones, near 200 K. The 55 free-energy barriers to desorption from metals were 22% off, mostly too high, which passes, but is no better than guessing one value for all (rev-vdW-DF2 was 30% off, mostly too low, and misses). Without Au and Ag r²SCAN+rVV10's error is 32%, which would miss. The 31 on bare oxides and graphite were 18% off, which passes (rev-vdW-DF2 was 29% off, and misses). The 20 prefactors of desorption were 1.5 decades off, mostly too high, which only just passes, but is no better than guessing one value for all. The 16 free-energy barriers to a first reaction on metals were 26% off, mostly too low, which misses (rev-vdW-DF2 was 26% off, mostly too low, and misses). The 14 free-energy barriers to a layer's decomposition on metals were 51% off, mostly too high, which misses, and is no better than guessing one value for all (rev-vdW-DF2 was 50% off, and misses). The worst was four times too high, in a perfect layer that left its fragments no free site, and 3 more layers gave no value. The 10 chances that a precursor reacts at a collision were 4.2 decades off, too high in 8, which misses, and is no better than guessing one value for all (rev-vdW-DF2 was 4.0 decades off, too high in 8, and misses). About half of those references are our estimates from the dose that saturates a face, whereas the calculation is for its best site. The 12 chances that H₂ or CH₄ reacts at a collision with a metal were 1.6 decades off, too high in 12, which passes (rev-vdW-DF2 was 1.0 decades off, too high in 10, and passes). The 43 full layers' densities were 27% off, which misses. On metals the outcome was right for 42 of 43 molecules that react on heating, and 18 of 27 that leave whole, which misses. Another 5 of its slowest cases hadn't ended. No rate was checked for a precursor of Mo, Ru or Hf, on a native oxide, or for any precursor on a layer. The Si₃N₄ slab isn't in its lowest form. The values here count from the slab as it was prepared, unless they say otherwise.", "definitions": "Energies are electronic ones, in eV, with no zero-point term. A binding energy, a top and a reaction energy count from the surface and the molecule apart, and are negative where they lie lower. A reaction's top is its highest saddle, or what stands in for one, and its products may lie higher still. Its barrier is that top above the whole molecule's bound state, as it's given. No barrier was searched between that state and the gas or a path's start, so the desorption barrier is taken as the binding's size. A reaction's values are those of the site where its path was followed, and its product may lie lower at another. A table of the fastest reaction's rates takes each method's own fastest at each temperature. But on a layer each reaction's way in from the gas was followed too, and gives the top where it's the harder step. A layer's loss counts from the intact layer, with any co-reactant apart. It's that of one of the better-held molecules, so a weaker one may go sooner, and the last ones later. A method that has no value for it is given r²SCAN+rVV10's in the fates. Those and the uptakes are a freshly dosed layer's, before any co-reactant. A star marks what is bound to the surface, and ·H a molecule or ligand that has taken up a hydrogen.", "rates": {"about": "Rates are by transition-state theory, from each named method's energies on r²SCAN+rVV10's structures, with a value for each temperature. The spread is the range of the methods' logarithms. rev-vdW-DF2 and optB88-vdW are close kin, so their agreement shows little. Gases are ideal, with their translation, rigid rotation, symmetry number and spin. Calculated vibrations are r²SCAN+rVV10's harmonic ones, of the whole molecule and of the surface's light atoms that it engages. A small imaginary one counts as real, and any under 50 cm⁻¹ is raised to that. Estimated vibrations come from a rule of ours, which turns a gas's rigid motions into soft vibrations and is fitted to calculated ones, so their prefactors are only typical ones. On 919 calculated states, most of them outside that fit, it misses the free energy's thermal part by 12% on average (about 13-fold in a rate at 280 °C), and by far more with bulky ligands, so it's shifted to match a like calculated state where there is one. For a bulky precursor that is bonded or reacting on an insulator's layer, that shift instead comes from fits of ours to how tightly its structure is held, made on about 4,000 calculated states. With each face left out in turn, they miss those states' thermal part by 5% on average (about threefold in a rate at 250 °C). They're less sure in the most crowded states, and at a top that is no saddle. On a conductor's layer the same fits are used, and are less sure, since they were made on insulators. They're corrected there by half of their mean miss on the clean face, for that precursor or else for others. Every site is taken to cover 0.2 nm², to match the calculated one, to ignore its neighbours and to trap each molecule that strikes it while it's empty. Desorption follows from that by detailed balance. “At once” marks a constant over kT/h, about 10¹³ s⁻¹, where this theory fails and no spread is given. A reaction's rate is how fast an unreacted site is converted for good, if that were its only reaction. A product can fall back until its by-product leaves, or until a further step uses it up, which is assumed to take a second. Only the time that a site spends unreacted is counted, so a rate can exceed that step's. A layer's group that leaves as a molecule counts as lost only once it's in the gas. An H atom that splits off an arriving molecule on a metal is assumed not to return. The rate includes the wait for a molecule, so it can't exceed the collisions, and methods that all reach that limit may still differ on the barrier. Tunnelling, other conformers and a weakly bound molecule's free gliding are left out, so the spread isn't the whole error. These are single steps on an ideal face, and not rates of growth.", "celsius": [150, 250, 350], "pressures_Pa": {"precursor": 10, "inhibitor": 100, "co-reactant": 100}}, "surfaces": {"TiN(100)": {"is": "bare TiN(100)", "work_function_eV": {"r²SCAN+rVV10": 2.79}}, "Si₃N₄": {"is": "amorphous Si₃N₄ with 4.3 NH₂ and 4.3 NH per nm²", "note": "This is one patch of 1.2 nm² of one glass, whose sites differ from each other and from other patches'. Its top has tetrahedra that share an edge, which may be unusually reactive.", "slab's_band_edges_from_the_vacuum_eV": {"r²SCAN+rVV10": {"highest_filled": -4.53, "lowest_empty": -0.76}, "HSE06-D3(BJ)": {"highest_filled": -5.15, "lowest_empty": -0.75}}}}, "precursor_on_the_clean_surfaces": {"TiN(100)": {"cell": "1.16 nm², 104 atoms before the gas, 3×3 k-points and 510 eV", "doubts": ["Some of these results are doubtful; see the notes after them."], "whole_molecule": {"held_by": "no bond or hydrogen bond, going by distances", "shortest_distances_Å": {"its C to the face's Ti": 2.78}, "bader_charge_of_the_bound_molecule_e": -0.08, "binding_energy_eV": {"r²SCAN+rVV10": -1.09, "rev-vdW-DF2": -0.86, "optB88-vdW": -1.1, "spread": "0.24 eV (22%)"}, "vibrations": "calculated", "desorption": {"log10_prefactor_per_second_at_250_C": 17.9, "log10_rate_constant_per_second": {"r²SCAN+rVV10": [5.9, 8.2, 9.8], "rev-vdW-DF2": [8.6, 10.4, 11.6], "optB88-vdW": [5.8, 8.2, 9.7], "spread": [2.8, 2.2, 1.9]}}}, "fastest_reaction_by_r²SCAN+rVV10_at_250_C": {"equation": "Ru(EtCp)₂ → C₁₄H₁₇Ru* + H*, by C–H scission, on the face's metal atoms", "doubts": ["Some of these results are doubtful; see the notes after them."], "sort": "scission of one of its C–H bonds on the face's metal atoms", "lengths_at_its_top_Å": {"C–H, parting": 2.07}, "bader_charge_of_the_gas's_atoms_at_its_end_e": -1.14, "reaction_energy_eV": {"r²SCAN+rVV10": -0.68, "rev-vdW-DF2": -0.2, "optB88-vdW": -0.58, "spread": "0.48 eV (71%)"}, "vibrations": "calculated", "log10_prefactor_per_second_at_250_C": 13.2, "notes_on_the_results": {"doubts": ["By r²SCAN+rVV10 at 250 °C its H could return within a second, so its rate holds only if that H is carried off.", "On its path the molecule comes near its periodic image, so the values include that contact.", "Its reaction energy is that of a lower form of the product, to which no way was calculated."]}}, "other_reactions": [{"equation": "Ru(EtCp)₂ → C₁₄H₁₇Ru* + H*, by C–H scission, with the H going to the face's N", "doubts": ["Some of these results are doubtful; see the notes after them."], "r²SCAN+rVV10": {"reaction_energy_eV": -0.38}, "notes_on_the_results": {"doubts": ["At 250 °C its product mostly falls back.", "On its path the molecule comes near its periodic image, so the values include that contact."]}}, {"equation": "Ru(EtCp)₂ → Ru(EtCp)* + EtCp*", "r²SCAN+rVV10": {"reaction_energy_eV": -1.98}}], "notes_on_the_results": {"doubts": ["The program warned of the electronic state or energy of the bound molecule (density in vacuum)."]}}, "Si₃N₄": {"cell": "1.16 nm², 105 atoms before the gas, 1×1 k-points and 510 eV", "doubts": ["Some of these results are doubtful; see the notes after them."], "whole_molecule": {"held_by": "no bond or hydrogen bond, going by distances", "shortest_distances_Å": {"its H to the face's Si": 2.65}, "bader_charge_of_the_bound_molecule_e": -0.01, "binding_energy_eV": {"r²SCAN+rVV10": -0.91, "rev-vdW-DF2": -0.8, "optB88-vdW": -1.08, "HSE06-D3(BJ)": -1.05, "ωB97M-V": -1.04, "spread": "0.28 eV (31%)"}, "vibrations": "calculated", "desorption": {"log10_prefactor_per_second_at_250_C": 17.6, "log10_rate_constant_per_second": {"r²SCAN+rVV10": [8.0, 9.8, 11.0], "rev-vdW-DF2": [9.3, 10.9, 12.0], "optB88-vdW": [6.0, 8.2, 9.7], "HSE06-D3(BJ)": [6.3, 8.5, 9.9], "ωB97M-V": [6.5, 8.6, 10.0], "spread": [3.3, 2.7, 2.3]}}}, "fastest_reaction_by_r²SCAN+rVV10_at_250_C": {"equation": "N–H* + Ru(EtCp)₂ → N–Ru(EtCp)* + EtCpH", "doubts": ["Some of these results are doubtful; see the notes after them."], "sort": "exchange of its EtCp with the face's N–H", "lengths_at_its_top_Å": {"N–H, parting": 1.43, "H–C, forming": 1.29, "Ru–N, forming": 2.11}, "reaction_energy_with_the_by_product_in_the_gas_eV": {"r²SCAN+rVV10": 1.74, "rev-vdW-DF2": 1.67, "optB88-vdW": 1.47, "HSE06-D3(BJ)": 1.69, "ωB97M-V": 1.82, "spread": "0.35 eV (20%)"}, "desorption_barrier_of_the_by_product_eV": {"r²SCAN+rVV10": 0.66, "rev-vdW-DF2": 0.56, "optB88-vdW": 0.74, "HSE06-D3(BJ)": 0.54, "ωB97M-V": 0.48, "spread": "0.26 eV (39%)"}, "vibrations": "calculated", "log10_prefactor_per_second_at_250_C": 12.3, "notes_on_the_results": {"doubts": ["A stretch of its way has no located saddle, and a higher one may lie there.", "A path with a saddle 0.18 eV lower was passed over, for its poorer product or its other stages."]}}, "notes_on_the_results": {"doubts": ["The bound molecule comes within 2.7 Å of its periodic image, so its energy includes that contact."]}}}, "inhibitor_on_the_clean_surfaces": {"TiN(100)": {"cell": "1.16 nm², 104 atoms before the gas, 3×3 k-points and 510 eV", "whole_molecule": {"held_by": "2 bonds between its C and the face's Ti and 1 bond between its S and the face's Ti", "shortest_distances_Å": {"its C to the face's Ti": 2.27, "its S to the face's Ti": 2.57}, "its_most_stretched_bond": "C–S, by 8%", "bader_charge_of_the_bound_molecule_e": -1.03, "binding_energy_eV": {"r²SCAN+rVV10": -1.3, "rev-vdW-DF2": -0.91, "optB88-vdW": -1.06, "spread": "0.39 eV (30%)"}, "vibrations": "calculated", "desorption": {"log10_prefactor_per_second_at_250_C": 18.2, "log10_rate_constant_per_second": {"r²SCAN+rVV10": [3.3, 6.2, 8.1], "rev-vdW-DF2": [7.9, 9.9, 11.2], "optB88-vdW": [6.0, 8.4, 9.9], "spread": [4.6, 3.7, 3.1]}}}, "fastest_reaction_by_r²SCAN+rVV10_at_250_C": {"equation": "thiophene → C₄H₃S* + H*, by C–H scission, on the face's metal atoms", "doubts": ["Some of these results are doubtful; see the notes after them."], "sort": "scission of one of its C–H bonds on the face's metal atoms", "lengths_at_its_top_Å": {"C–H, parting": 1.69}, "bader_charge_of_the_gas's_atoms_at_its_end_e": -1.15, "reaction_energy_eV": {"r²SCAN+rVV10": -0.33, "rev-vdW-DF2": 0.04, "optB88-vdW": -0.17, "spread": "0.37 eV (112%)"}, "vibrations": "calculated", "log10_prefactor_per_second_at_250_C": 14.7, "notes_on_the_results": {"doubts": ["By r²SCAN+rVV10 at 250 °C its H could return within a second, so its rate holds only if that H is carried off."]}}, "other_reactions": [{"equation": "thiophene → C₄H₄S*, with its ring open", "r²SCAN+rVV10": {"reaction_energy_eV": -0.92}, "notes_on_the_results": {"doubts": ["At 250 °C its product mostly falls back."]}}, {"equation": "thiophene → C₄H₃S* + H*, by C–H scission, with the H going to the face's N", "r²SCAN+rVV10": {"reaction_energy_eV": 0.07}, "notes_on_the_results": {"doubts": ["At 250 °C its product mostly falls back."]}}]}, "Si₃N₄": {"cell": "1.16 nm², 105 atoms before the gas, 1×1 k-points and 510 eV", "whole_molecule": {"held_by": "no bond or hydrogen bond, going by distances", "shortest_distances_Å": {"its H to the face's N": 2.52}, "bader_charge_of_the_bound_molecule_e": -0.01, "binding_energy_eV": {"r²SCAN+rVV10": -0.55, "rev-vdW-DF2": -0.49, "optB88-vdW": -0.62, "HSE06-D3(BJ)": -0.67, "ωB97M-V": -0.61, "spread": "0.18 eV (33%)"}, "vibrations": "calculated", "desorption": {"log10_prefactor_per_second_at_250_C": 15.7, "log10_rate_constant_per_second": {"r²SCAN+rVV10": [10.4, 11.4, 12.1], "rev-vdW-DF2": [11.2, 12.0, 12.6], "optB88-vdW": [9.6, 10.8, 11.5], "HSE06-D3(BJ)": [9.0, 10.3, 11.2], "ωB97M-V": [9.7, 10.8, 11.6], "spread": [2.2, 1.7, 1.4]}}}, "reactions": "None was found, of the sorts that are searched."}}, "inhibitor_layers": {"TiN(100)": {"form": "a layer of C₄H₃S from thiophene, held by C–Ti and S–Ti bonds (thiophene → C₄H₃S* + ½ H₂)", "doubts": ["Some of these results are doubtful; see the notes after them."], "molecules_in_the_cell": 7, "molecules_per_nm2": 3.9, "height_Å": 5.1, "bonds_to_the_face": {"S–Ti": {"for_each_molecule": 0.9, "mean_Å": 2.83}, "C–Ti": {"for_each_molecule": 1.0, "mean_Å": 2.15}}, "share_of_the_face_hidden_from_above": 0.89, "widest_opening_from_above_Å": 2.0, "widest_opening_with_one_missing_Å": 3.9, "energy_of_adding_the_first_eV": {"r²SCAN+rVV10": -0.48, "rev-vdW-DF2": -0.26, "optB88-vdW": -0.39, "spread": "0.22 eV (46%)"}, "loss_by_H₂": {"equation": "C₄H₃S* + H₂ → thiophene + H*", "reaction_energy_with_the_by_product_in_the_gas_eV": {"r²SCAN+rVV10": 0.75, "rev-vdW-DF2": 0.7, "optB88-vdW": 0.85, "spread": "0.15 eV (20%)"}, "vibrations": "calculated", "log10_rate_per_molecule_per_second": {"r²SCAN+rVV10": [-2.0, -1.0, -0.3], "rev-vdW-DF2": [-2.2, -1.2, -0.5], "optB88-vdW": [-3.1, -1.8, -1.0], "spread": [1.1, 0.8, 0.7]}}, "notes_on_the_results": {"doubts": ["By r²SCAN+rVV10 this form wouldn't be taken up in 100 s at 100 Pa and then stay for a second, between 100 and 300 °C, so the layer may not form.", "The program warned of the cell with 6 molecules (density in vacuum).", "The program warned of the cell with 7 molecules (density in vacuum).", "The program warned of the cell with 8 molecules (density in vacuum).", "The program warned of the layer with a hole (density in vacuum)."]}}, "Si₃N₄": {"no_layer": "No layer was built, since by r²SCAN+rVV10 the whole molecule leaves within a second even at 100 °C, and no reaction that was found would leave a lasting product within an hour at 1 kPa and up to 400 °C."}}, "precursor_on_a_full_layer": {"TiN(100)": {"note": "These take the layer as given, though r²SCAN+rVV10 doesn't show it to stay at 150 or 250 °C.", "cell": "1.78 nm², with 216 atoms in the slab and its layer, 2×2 k-points and a cutoff of 510 eV", "whole_molecule": {"held_by": "no bond or hydrogen bond, going by distances", "shortest_distances_Å": {"its H to an inhibitor's C": 2.59}, "height_of_its_Ru_above_the_undisturbed_layer's_highest_heavy_atom_Å": 2.1, "bader_charge_of_the_bound_molecule_e": -0.03, "binding_energy_eV": {"r²SCAN+rVV10": -0.88, "rev-vdW-DF2": -0.8, "optB88-vdW": -1.12, "spread": "0.32 eV (36%)"}, "vibrations": "estimated", "desorption": {"log10_prefactor_per_second_at_250_C": 18.2, "log10_rate_constant_per_second": {"r²SCAN+rVV10": [9.1, 10.9, 12.0], "rev-vdW-DF2": [10.1, 11.6, 12.7], "optB88-vdW": [6.3, 8.6, 10.1], "spread": [3.8, 3.0, 2.6]}}}, "reactions": "The clean face's reaction Ru(EtCp)₂ → Ru(EtCp)* + EtCp* wasn't searched here. The clean face's reaction Ru(EtCp)₂ → C₁₄H₁₇Ru* + H*, by C–H scission, with the H going to the face's N wasn't searched here. The products of scission of one of its C–H bonds on the face's metal atoms didn't keep their bonds as DFT relaxed them. The products of an attack at the S that anchors the inhibitor, with a ligand going to the face's Ti didn't keep their bonds as DFT relaxed them."}}, "precursor_on_a_layer_with_one_molecule_missing": {"TiN(100)": {"note": "These take the layer as given, though r²SCAN+rVV10 doesn't show it to stay at 150 or 250 °C.", "cell": "1.78 nm², with 208 atoms in the slab and its layer, 2×2 k-points and a cutoff of 510 eV", "not_searched": ["The clean face's reaction Ru(EtCp)₂ → Ru(EtCp)* + EtCp* wasn't searched here."], "whole_molecule": {"held_by": "no bond or hydrogen bond, going by distances", "shortest_distances_Å": {"its C to the face's Ti": 2.93}, "height_of_its_Ru_above_the_undisturbed_layer's_highest_heavy_atom_Å": 0.2, "bader_charge_of_the_bound_molecule_e": -0.02, "binding_energy_eV": {"r²SCAN+rVV10": -1.2, "rev-vdW-DF2": -1.0, "optB88-vdW": -1.34, "spread": "0.34 eV (28%)"}, "vibrations": "estimated", "desorption": {"log10_prefactor_per_second_at_250_C": 18.2, "log10_rate_constant_per_second": {"r²SCAN+rVV10": [5.3, 7.8, 9.4], "rev-vdW-DF2": [7.6, 9.7, 11.0], "optB88-vdW": [3.6, 6.4, 8.3], "spread": [4.0, 3.3, 2.7]}}}}}, "comparison": {"about": "These are calculated steps on ideal slabs, and no forecast of whether or where a film grows, even where the methods agree. A rule that we built on such steps called 22 of 50 published cases of selective deposition rightly (44%), where always saying “no selectivity” gets 25. What follows comes from the same states as the rates above. The precursor's uptake is how often an empty site gains it for at least a second. Where the bound molecule stays that long, every collision is assumed to count, less any that a calculated saddle before that state turns back. Otherwise it's the collisions times the chance of its likeliest reaction that leaves its central atom there. It has a range where a product can fall back or carry that atom off, or where the whole molecule, if it ignored its neighbours, would fill most sites but leaves within a second, as the further step that uses that state up takes a second or no time. Where r²SCAN+rVV10 has a by-product leave within that second, its calculated exit is the further step, and gives no range. By our own criterion the inhibitor stays where a lone molecule takes the layer's form within 100 s at 100 Pa, and then can't return to the gas within a second. A form that loses an H to a metal, or an acidic one to a bare metallic nitride's N or a metal's adsorbed O (whose hop to the metal is assumed), stays instead unless it's over 0.2 eV uphill in free energy, with that H adsorbed or gone as H₂ at 0.1 Pa, and always where we lack the H's energy. The layer is then taken to be complete, unless heat removes one of its molecules, or takes one over the top of a scission on a metal (other than a β hydrogen's), within a second, which may only thin it, and the precursor then has no rate. Nor has it where a form that wouldn't last crosses such a top, or loses one of two fragments other than H, sooner than it returns to the gas. Otherwise, where no form stays the surface is taken to be clean, though a few molecules may still break there, and where only another form does, whose layer wasn't calculated, the precursor has no rate. A layer is full by our own cut-off on what a further molecule gains, and a missing molecule's site is as it was before the inhibitor came. Further bonds, cross-links and reactions of a molecule's leftover ligands are left out, and only a few sorts of loss were searched. A form that has given off a by-product is assumed not to return, though on a hydroxylated oxide it might, by taking a neighbouring OH's proton.", "the_inhibitor's_fate": {"TiN(100)": {"note": "These leave out its decomposition, which has no calculated rate.", "r²SCAN+rVV10": ["reacts too slowly to stay", "reacts too slowly to stay", "stays only if its by-product can't return"], "rev-vdW-DF2": ["reacts too slowly to stay", "reacts too slowly to stay", "doesn't stay"], "optB88-vdW": ["reacts too slowly to stay", "reacts too slowly to stay", "reacts too slowly to stay"]}, "Si₃N₄": {"r²SCAN+rVV10": ["doesn't stay", "doesn't stay", "doesn't stay"], "rev-vdW-DF2": ["doesn't stay", "doesn't stay", "doesn't stay"], "optB88-vdW": ["doesn't stay", "doesn't stay", "doesn't stay"], "HSE06-D3(BJ)": ["doesn't stay", "doesn't stay", "doesn't stay"], "ωB97M-V": ["doesn't stay", "doesn't stay", "doesn't stay"]}}, "log10_of_the_precursor's_uptake_on_TiN(100)_over_that_on_Si₃N₄": {"without the inhibitor": {"r²SCAN+rVV10": ["16.6 to 21.8", "13.5 to 17.7", "11.4 to 15.0"], "rev-vdW-DF2": ["14.8 to 18.7", "12.1 to 15.2", "10.2 to 12.9"], "optB88-vdW": ["14.2 to 17.1", "11.6 to 13.9", "9.8 to 11.8"], "spread": [4.7, 3.8, 3.2]}}, "at_250_C": {"the inhibitor": "By r²SCAN+rVV10, on TiN(100) the inhibitor reacts too slowly to stay, and on Si₃N₄ it doesn't stay. On TiN(100) the inhibitor would react in about 10^2.6 s, so a longer dose or a slightly lower barrier would leave some of it.", "without the inhibitor": "By r²SCAN+rVV10, on TiN(100) the precursor is taken up by reacting (Ru(EtCp)₂ → C₁₄H₁₇Ru* + H*, by C–H scission, on the face's metal atoms), at about 10^-3 s⁻¹, or at about 10^1 s⁻¹ if the product of another path (Ru(EtCp)₂ → C₁₄H₁₇Ru* + H*, by C–H scission, with the H going to the face's N), which can fall back, is used up at once. On TiN(100) that holds only if the H that it loses doesn't return. On Si₃N₄ the precursor is taken up by reacting (N–H* + Ru(EtCp)₂ → N–Ru(EtCp)* + EtCpH), at under 10^-10 s⁻¹. On Si₃N₄ part of that reaction's way has no calculated top, so the rate may be too high. On Si₃N₄ that reaction may have an easier way than the one that is given, so the rate may be too low. Its calculated uptake is at least tenfold faster on TiN(100) by all 3 methods."}}, "run_times": {"about": "Measured hours of all the calculations that this pair draws on, most of which other records share. A card is a GPU.", "programs": ["dft", "dft", "PET-MAD-S 1.6.0", "simple-dftd3 1.7"], "r²SCAN+rVV10": {"core_hours": 1484.94, "card_hours": 0.33}, "rev-vdW-DF2": {"core_hours": 159.35}, "optB88-vdW": {"core_hours": 171.76}, "HSE06-D3(BJ)": {"core_hours": 0.14, "card_hours": 0.04}, "ωB97M-V": {"core_hours": 0.45, "card_hours": 0.07}, "searches, and other runs": {"core_hours": 504.63, "card_hours": 0.16}}}